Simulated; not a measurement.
{"formula": "MgHf2Pt2", "space_group": "P4/mbm", "property": "surface energy and work function", "of": {"face": "(1 0 0)", "termination": "half a plane of Mg, with Pt at 1.02 Å beneath it as cut"}, "method": {"name": "r²SCAN on a slab", "program": "dft", "known_error": "In our r²SCAN tests, work functions were 0.2 eV too low on average and up to 0.7 (37 faces of 16 crystals), and five elements' mean surface energies within 21% of measurement; compounds' are untested."}, "notes": ["The surface stress is rough: in our test on one face of a metal, it went from 0.8 to 1.9 N/m with the mesh and the thickness.", "The cut leaves half of one plane on each side, and a face that ends in a whole plane can have very different values.", "The slab is bare and stoichiometric. A learned potential (PET-OMat) chose its cut and starting positions, from which r²SCAN relaxed it. A reconstruction may have been missed, and no other thickness was tried.", "The values leave out spin–orbit coupling."], "structure": {"cell": {"a": 7.583, "c": 3.314}, "sites": [["Mg", "2a", 0, 0, 0], ["Hf", "4h", 0.1642, 0.6642, 0.5], ["Pt", "4g", 0.3661, 0.8661, 0]], "relaxed_in": "r²SCAN", "starting_structure": "a calculated one, made by putting other elements into a structure from the Materials Project or the Crystallography Open Database and relaxing it with the learned potential PET-OMat", "slab": {"atoms": 40, "thickness_A": 15.2, "surface_cell": {"a": 3.31, "b": 15.17, "gamma": 90.0}}}, "values": {"surface_energy_J_per_m2": 1.78, "work_function_eV": 4.22, "tensile_surface_stress_averaged_over_directions_N_per_m": 0.7, "outer_atoms_move_out_from_slab_middle_A": {"Mg": -0.23}}, "ground_state": {"method": "r²SCAN", "program": "dft", "energy_above_hull_meV_per_atom": 42, "magnetic_order": "none"}, "notes_on_the_results": {"notes": ["The cut breaks 15.9 Hf–Pt (2.81 Å), 15.9 Mg–Hf (3.28 Å), 8.0 Mg–Pt (2.96 Å), 4.0 Hf–Hf (3.52 Å) and 4.0 Pt–Pt (2.87 Å) bonds per nm², for the two new faces together.", "Another cut of this face gives 1.78 J/m², as the mean of its two sides."]}, "run_times": {"this_property": ["The learned potential PET-OMat, first guess at the structure, which DFT may not use (10 atoms): 9 s on 4 vCPUs (AMD EPYC).", "The learned potential PET-OMat, screening and relaxations of candidate slabs, 3 runs (at most 112 atoms): from 35 s (1 face) to 2.6 min (9 faces) on 16 vCPUs, summing to 4.5 min.", "r²SCAN relaxation in a fixed cell, 5 runs (cell with vacuum): from 6.3 min (20 atoms, 55 k-points, 5 steps) to 24 min (50 atoms, 20 k-points, 7 steps) on 16 vCPUs (AMD EPYC), summing to 75 min.", "r²SCAN single point, 9 runs: from 40 s (10 atoms, 1,224 k-points) to 6.4 min (50 atoms, 48 k-points, cell with vacuum) on 16 vCPUs, summing to 28 min.", "Together these used 29 vCPU-hours.", "These runs were for 5 cuts of its faces together."]}}